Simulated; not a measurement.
{"series": "Ions by the loss of O from the oxyl radicals EX3O of carbon and silicon, in the gas", "what_changes": "the atoms E and X", "about": "These values are gathered from the members' own records, and the series may have further members that aren't given here. A pair of members is compared in the methods that have both. The methods disagree on it if two put it in opposite orders, each by more than any stated margin, and it's otherwise too close to tell if one is within that margin. Signs are counted likewise. A percentage is null where the mean size is within the margin. Agreement between methods doesn't show that they're right.", "quantities": [{"quantity": "the threshold at 0 K of dissociative attachment, with the electron on what is lost, in eV", "methods_and_checks": ["A threshold is the least energy that an electron has to bring for the parts at rest, with no barrier or resonance calculated, and a negative one means that the step gives out energy. Single points in PySCF, in a triple-zeta basis with diffuse functions (quadruple zeta for CCSD(T)), on ωB97X-D3(BJ) structures, with a shared spin–orbit shift and, unless the value is vertical, zero-point energy. A member may never have been made. Each ion has the lowest form that any start reached. Other isomers weren't searched for, and may lie lower. Thresholds of attachment aren't checked against measurements."], "members": [{"member": "e⁻ + OCH3 → CH3 + O⁻", "ωB97M-V": 2.47, "PBE0-D3(BJ)": 2.56, "r²SCAN-D4": 2.4, "B2GP-PLYP-D3(BJ)": 2.36, "CCSD(T)": 2.37}, {"member": "e⁻ + CF3O → CF3 + O⁻", "ωB97M-V": 2.82, "PBE0-D3(BJ)": 2.8, "r²SCAN-D4": 2.75, "B2GP-PLYP-D3(BJ)": 2.68, "CCSD(T)": 2.76}, {"member": "e⁻ + CCl3O → CCl3 + O⁻", "ωB97M-V": 2.23, "PBE0-D3(BJ)": 2.26, "r²SCAN-D4": 2.28, "B2GP-PLYP-D3(BJ)": 2.1, "CCSD(T)": 2.19}, {"member": "e⁻ + SiH3O → SiH3 + O⁻", "ωB97M-V": 3.19, "PBE0-D3(BJ)": 3.11, "r²SCAN-D4": 3.12, "B2GP-PLYP-D3(BJ)": 3.12, "CCSD(T)": 3.12}, {"member": "e⁻ + SiF3O → SiF3 + O⁻", "ωB97M-V": 3.54, "PBE0-D3(BJ)": 3.44, "r²SCAN-D4": 3.44, "B2GP-PLYP-D3(BJ)": 3.48, "CCSD(T)": 3.55}], "agreement": {"margin": 0.05, "all methods": {"on_each_member's_sign": {"agree": 5, "disagree": 0}, "on_each_pair's_order": {"agree": 10, "disagree": 0}}, "PBE0-D3(BJ) against ωB97M-V": {"on_each_member's_sign": {"agree": 5, "disagree": 0}, "on_each_pair's_order": {"agree": 10, "disagree": 0}, "mean_difference": -0.016, "mean_absolute_difference_as_percent_of_the_mean_size": 2.2, "mean_absolute_difference_in_changes_between_members_as_percent_of_their_mean_size": 14.7}, "r²SCAN-D4 against ωB97M-V": {"on_each_member's_sign": {"agree": 5, "disagree": 0}, "on_each_pair's_order": {"agree": 10, "disagree": 0}, "mean_difference": -0.052, "mean_absolute_difference_as_percent_of_the_mean_size": 2.5, "mean_absolute_difference_in_changes_between_members_as_percent_of_their_mean_size": 9.0}, "B2GP-PLYP-D3(BJ) against ωB97M-V": {"on_each_member's_sign": {"agree": 5, "disagree": 0}, "on_each_pair's_order": {"agree": 10, "disagree": 0}, "mean_difference": -0.102, "mean_absolute_difference_as_percent_of_the_mean_size": 3.6, "mean_absolute_difference_in_changes_between_members_as_percent_of_their_mean_size": 6.6}, "CCSD(T) against ωB97M-V": {"on_each_member's_sign": {"agree": 5, "disagree": 0}, "on_each_pair's_order": {"agree": 10, "disagree": 0}, "mean_difference": -0.052, "mean_absolute_difference_as_percent_of_the_mean_size": 2.0, "mean_absolute_difference_in_changes_between_members_as_percent_of_their_mean_size": 7.5}}}, {"quantity": "the threshold at 0 K of dissociative ionisation, in eV", "methods_and_checks": ["A threshold is the least energy that an electron has to bring for the parts at rest, with no barrier or resonance calculated, and a negative one means that the step gives out energy. Single points in PySCF, in a triple-zeta basis with diffuse functions (quadruple zeta for CCSD(T)), on ωB97X-D3(BJ) structures, with a shared spin–orbit shift and, unless the value is vertical, zero-point energy. A member may never have been made. Each ion has the lowest form that any start reached. Other isomers weren't searched for, and may lie lower. The check that follows covers only the members that are marked as within it. On 16 measured thresholds of dissociative ionisation (of halomethanes, three hydrides and three carbonyls), ωB97M-V is off by a mean of 0.25 eV (2.1%), which passes the limit of 3% that was set beforehand, as do its trends."], "members": [{"member": "e⁻ + OCH3 → CH3⁺ + O + 2 e⁻", "ωB97M-V": 13.67, "PBE0-D3(BJ)": 13.92, "r²SCAN-D4": 14.05, "B2GP-PLYP-D3(BJ)": 13.51, "CCSD(T)": 13.57}, {"member": "e⁻ + CF3O → CF3⁺ + O + 2 e⁻", "ωB97M-V": 13.2, "PBE0-D3(BJ)": 13.25, "r²SCAN-D4": 13.36, "B2GP-PLYP-D3(BJ)": 13.12, "CCSD(T)": 13.18}, {"member": "e⁻ + SiH3O → SiH3⁺ + O + 2 e⁻", "ωB97M-V": 12.63, "PBE0-D3(BJ)": 12.7, "r²SCAN-D4": 12.95, "B2GP-PLYP-D3(BJ)": 12.51, "CCSD(T)": 12.61}, {"member": "e⁻ + SiF3O → SiF3⁺ + O + 2 e⁻", "ωB97M-V": 14.02, "PBE0-D3(BJ)": 14.04, "r²SCAN-D4": 14.18, "B2GP-PLYP-D3(BJ)": 13.96, "CCSD(T)": 14.02}], "agreement": {"margin": 0.05, "all methods": {"on_each_member's_sign": {"agree": 4, "disagree": 0}, "on_each_pair's_order": {"agree": 6, "disagree": 0}}, "PBE0-D3(BJ) against ωB97M-V": {"on_each_member's_sign": {"agree": 4, "disagree": 0}, "on_each_pair's_order": {"agree": 6, "disagree": 0}, "mean_difference": 0.0975, "mean_absolute_difference_as_percent_of_the_mean_size": 0.7, "mean_absolute_difference_in_changes_between_members_as_percent_of_their_mean_size": 15.3}, "r²SCAN-D4 against ωB97M-V": {"on_each_member's_sign": {"agree": 4, "disagree": 0}, "on_each_pair's_order": {"agree": 6, "disagree": 0}, "mean_difference": 0.255, "mean_absolute_difference_as_percent_of_the_mean_size": 1.9, "mean_absolute_difference_in_changes_between_members_as_percent_of_their_mean_size": 17.7}, "B2GP-PLYP-D3(BJ) against ωB97M-V": {"on_each_member's_sign": {"agree": 4, "disagree": 0}, "on_each_pair's_order": {"agree": 6, "disagree": 0}, "mean_difference": -0.105, "mean_absolute_difference_as_percent_of_the_mean_size": 0.8, "mean_absolute_difference_in_changes_between_members_as_percent_of_their_mean_size": 7.3}, "CCSD(T) against ωB97M-V": {"on_each_member's_sign": {"agree": 4, "disagree": 0}, "on_each_pair's_order": {"agree": 6, "disagree": 0}, "mean_difference": -0.035, "mean_absolute_difference_as_percent_of_the_mean_size": 0.3, "mean_absolute_difference_in_changes_between_members_as_percent_of_their_mean_size": 6.5}}}, {"quantity": "the threshold at 0 K of dissociative attachment, with the electron on what remains, in eV", "methods_and_checks": ["A threshold is the least energy that an electron has to bring for the parts at rest, with no barrier or resonance calculated, and a negative one means that the step gives out energy. Single points in PySCF, in a triple-zeta basis with diffuse functions (quadruple zeta for CCSD(T)), on ωB97X-D3(BJ) structures, with a shared spin–orbit shift and, unless the value is vertical, zero-point energy. A member may never have been made. Each ion has the lowest form that any start reached. Other isomers weren't searched for, and may lie lower. Thresholds of attachment aren't checked against measurements."], "members": [{"member": "e⁻ + OCH3 → CH3⁻ + O", "ωB97M-V": 3.88, "PBE0-D3(BJ)": 4.0, "r²SCAN-D4": 4.02, "B2GP-PLYP-D3(BJ)": 3.78, "CCSD(T)": 3.71}, {"member": "e⁻ + CF3O → CF3⁻ + O", "ωB97M-V": 2.45, "PBE0-D3(BJ)": 2.67, "r²SCAN-D4": 2.73, "B2GP-PLYP-D3(BJ)": 2.4, "CCSD(T)": 2.38}, {"member": "e⁻ + SiH3O → SiH3⁻ + O", "ωB97M-V": 3.21, "PBE0-D3(BJ)": 3.16, "r²SCAN-D4": 3.34, "B2GP-PLYP-D3(BJ)": 3.25, "CCSD(T)": 3.14}, {"member": "e⁻ + SiF3O → SiF3⁻ + O", "ωB97M-V": 2.47, "PBE0-D3(BJ)": 2.51, "r²SCAN-D4": 2.77, "B2GP-PLYP-D3(BJ)": 2.54, "CCSD(T)": 2.56}], "agreement": {"margin": 0.05, "all methods": {"on_each_member's_sign": {"agree": 4, "disagree": 0}, "on_each_pair's_order": {"agree": 5, "disagree": 1}}, "PBE0-D3(BJ) against ωB97M-V": {"on_each_member's_sign": {"agree": 4, "disagree": 0}, "on_each_pair's_order": {"agree": 5, "disagree": 0, "too_close_to_tell": 1}, "mean_difference": 0.0825, "mean_absolute_difference_as_percent_of_the_mean_size": 3.6, "mean_absolute_difference_in_changes_between_members_as_percent_of_their_mean_size": 17.7}, "r²SCAN-D4 against ωB97M-V": {"on_each_member's_sign": {"agree": 4, "disagree": 0}, "on_each_pair's_order": {"agree": 5, "disagree": 0, "too_close_to_tell": 1}, "mean_difference": 0.212, "mean_absolute_difference_as_percent_of_the_mean_size": 7.1, "mean_absolute_difference_in_changes_between_members_as_percent_of_their_mean_size": 12.9}, "B2GP-PLYP-D3(BJ) against ωB97M-V": {"on_each_member's_sign": {"agree": 4, "disagree": 0}, "on_each_pair's_order": {"agree": 5, "disagree": 0, "too_close_to_tell": 1}, "mean_difference": -0.01, "mean_absolute_difference_as_percent_of_the_mean_size": 2.2, "mean_absolute_difference_in_changes_between_members_as_percent_of_their_mean_size": 11.9}, "CCSD(T) against ωB97M-V": {"on_each_member's_sign": {"agree": 4, "disagree": 0}, "on_each_pair's_order": {"agree": 5, "disagree": 0, "too_close_to_tell": 1}, "mean_difference": -0.055, "mean_absolute_difference_as_percent_of_the_mean_size": 3.3, "mean_absolute_difference_in_changes_between_members_as_percent_of_their_mean_size": 15.5}}}]}